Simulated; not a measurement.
{"formula": "LiN3", "space_group": "C2/m", "property": "the elastic constants, and the bulk, shear and Young's moduli, in HSE06", "method": {"name": "small strains in HSE06, starting from the crystal as relaxed in HSE06", "program": "dft", "run_in": "HSE06", "as_run": ["The DFT code strained the relaxed crystal in HSE06. Its stresses are corrected for a coarse k-mesh by runs of r²SCAN."], "by_quantity": ["bulk modulus: HSE06, Hill's mean"], "in_general": "The crystal is relaxed in HSE06, with D3 dispersion if its ground state is in HSE06+D3 or has layers, chains or molecules, and strained slightly along each independent direction, in its magnetic order. Each cell's atoms are relaxed on a coarse k-mesh, and r²SCAN's change of stress on a fine one corrects for that, except in magnetic, correlated or nearly gapless insulators. The moduli are Hill's means at 0 K. The DFT code relaxes the crystal and each strained cell's atoms, and gives the stresses. Our own scripts combine them and fit the constants."}, "notes": ["The DFT code strained the relaxed crystal in HSE06. Its stresses are corrected for a coarse k-mesh by runs of r²SCAN."], "caution": "Some of these results are doubtful; see the notes after them.", "structure": {"cell": {"a": 5.616, "b": 3.343, "c": 4.913, "beta": 106.91}, "sites": [["Li", "2a", 0, 0, 0], ["N", "2d", 0, 0.5, 0.5], ["N", "4i", 0.391, 0, 0.2591]], "relaxed_in": "HSE06", "starting_structure": "a calculated one from the Materials Project"}, "values": {"bulk_modulus_in_HSE06_in_GPa": 35, "shear_modulus_in_HSE06_in_GPa": 12, "Young's_modulus_in_HSE06_in_GPa": 33}, "notes_on_the_results": {"notes": ["Elastic constants in GPa (atoms relaxed under strains of about 1%, x along a and y in the plane of a and b): C₁₁ = 61.5, C₁₂ = 20.7, C₁₃ = 11.1, C₂₂ = 49.9, C₂₃ = 20.8, C₃₃ = 146, C₄₄ = 1.8, C₅₅ = 17.1, C₆₆ = 15.3, C₁₅ = 9.4, C₂₅ = 3.9, C₃₅ = 25.4, C₄₆ = −3.6.", "A polycrystal, by Hill's mean: bulk modulus 34.6 GPa, shear modulus 12.1 GPa, Young's modulus 32.6 GPa, Poisson's ratio 0.34. The crystal is so anisotropic that the mean is only a rough guide, since Reuss's and Voigt's bounds put the bulk modulus between 29.0 and 40.3 GPa and the shear modulus between 3.8 and 20.5 GPa."]}, "run_times": {"this_calculation": ["r²SCAN relaxation in a fixed cell for the elastic constants, 9 runs (4 atoms, 405 k-points): from 5 s (4 steps) to 9 s (5 steps) on 4 vCPUs (AMD EPYC), summing to 61 s.", "HSE06 relaxation in a fixed cell for the elastic constants, 8 runs (4 atoms, 75 k-points): from 5 s (2 steps) to 16 s (4 steps) on 16 vCPUs, summing to 72 s.", "r²SCAN single point for the elastic constants, 16 runs (4 atoms): from 3 s (75 k-points) to 6 s (405 k-points) on 4 vCPUs (AMD EPYC), summing to 60 s.", "Together these used 27 vCPU-minutes."]}}